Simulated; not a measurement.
{"material": "amorphous SiO₂/largely crystalline HfO₂ with an oxide layer of Ag", "family": "dipole layers between amorphous silica and largely crystalline hafnia", "design": {"dopant": "Ag", "codopant": null, "share": 50}, "added_cations_1e14_per_cm2": {"Ag": 7.26}, "method": "Learned potentials made this structure. NEP89 quenched the two films, and PET-MAD relaxed them, and then, with every mass set to 25 u, melted the middle of the stack at 5000 K, held it at 3200 K for 4.5 ps, cooled it to 1400 K in 9 ps and then to 100 K, and relaxed it. r²SCAN at 500 eV (PAW, Γ point, dipole correction) then relaxed it for up to 12 steps, towards 0.12 eV/Å. Atoms tagged 0 stayed where the potentials put them, and those tagged 2 moved as one body. The undoped stacks' and crystalline oxides' values were calculated beforehand in the DFT code, with the same PAW files. A threshold shift is the vacuum step of a blank, which is the same stack with a layer of HfO₂, less this stack's.", "check_against_measurements": "This method missed its check: for six elements, differences between mean shifts were 0.32 V off, where 0.25 was allowed and predicting no change gives 0.44. That supports a large change's direction, and not its size. The other quantities are unchecked. No measured shift was compared for Ag.", "limits": "There is no silicon channel, gate metal or fixed charge, and the layer was put at the interface by hand. The potentials have no explicit long-range electrostatics. PET-MAD's energies favour large dipoles more than r²SCAN's do, so it probably exaggerates differences between layers. The slab's free faces can set its gap. The melt's height is fixed by an assumed volume for each oxide, which the added thickness mostly repeats.", "note": "This is one small glass. Its step scatters from glass to glass by 0.6 to 1.2 V, depending on the layer, so only the mean of many is a prediction. A state's shares are as the DFT code divides it among the atoms, and another division would give other shares.", "zero_of_the_shifts": "The blank only adds HfO₂ to HfO₂, which should shift nothing, yet its vacuum step lies 0.26 ± 0.05 V from that of the stack with no layer, for an unknown cause. So the zero of these shifts is unsure by about that much, and those from the blank were mostly more negative than the measured ones.", "threshold_shift_of_all_cells_V": {"mean": -0.943, "standard_error": 0.082, "cells": 121, "mean_from_the_stack_with_no_layer": -0.669}, "r2SCAN": {"vacuum_step_hafnia_less_silica_eV": 0.234, "slab_gap_eV": 2.567, "highest_filled_state_shares": {"O": 0.47, "Si": 0.0, "Hf": 0.03, "Ag": 0.5}, "lowest_empty_state_shares": {"O": 0.48, "Si": 0.06, "Hf": 0.03, "Ag": 0.43}, "threshold_shift_V": -1.754, "largest_force_left_eV_per_angstrom": 0.082, "dopants": {"Ag": {"effective_coordination_number": 3.28, "oxygen_bond_angstrom": 2.318, "share_of_its_oxygens_on_Si": 0.5, "share_of_its_oxygens_on_Hf": 0.5}}, "Si_O_Si_bridges": 47, "oxygens_on_one_Si": 3, "O_O_bonds": 0}, "structure_from_the_learned_potentials": {"cell_angstrom": [10.5, 10.5, 29.0], "elements": "O Si O Si O O O Si O O Si Si O O Si Si O Si O Si O O O O O O Si O O Si Si O Si O O O O O O O O O Si O Si Si Si Si O O O O O O O O Si Si O O O O Si Si O O Si O O O O Si O O Hf O Hf O O O O O O O Hf Hf O Hf O O O O O O O O O O O Hf O Hf O O O Hf Hf O Hf O Hf O O O O Hf O O O O O Hf Hf Hf O Hf O Hf O O O O O Hf Hf O Hf Hf Hf O Hf O Hf O Ag Ag Ag O Ag Ag O Ag Ag Ag O O", "tags": "100110101110011100010110001110011100100000011001011110001000101100111110121121111111111222122111222222212111222122212121222111112221211222211122111111111111", "positions_angstrom": [[5.849, 1.356, 12.306], [8.084, 5.656, 6.894], [2.458, 1.23, 8.09], [1.108, 0.767, 12.484], [4.02, 6.045, 10.214], [4.621, 7.228, 5.799], [2.302, 3.107, 10.159], [8.967, 0.831, 7.478], [3.927, 7.182, 12.548], [5.631, 8.242, 10.73], [2.705, 3.348, 11.712], [7.81, 8.662, 7.096], [7.625, 8.585, 8.729], [8.569, 5.678, 13.074], [3.052, 6.3, 11.503], [6.655, 9.236, 9.926], [8.011, 5.58, 8.522], [2.859, 3.557, 6.061], [8.404, 7.239, 6.567], [8.075, 7.102, 12.47], [5.014, 1.647, 7.537], [8.829, 8.388, 13.039], [9.362, 3.219, 12.995], [6.356, 9.006, 6.464], [0.539, 3.223, 8.259], [4.599, 8.04, 8.262], [5.796, 2.694, 11.466], [9.127, 4.6, 10.715], [8.239, 6.96, 10.841], [5.016, 5.669, 6.213], [3.93, 6.607, 8.689], [7.455, 9.997, 11.121], [1.234, 7.4, 9.506], [2.452, 4.912, 12.126], [9.648, 1.973, 6.53], [4.716, 5.544, 7.791], [1.089, 0.694, 10.79], [10.43, 6.488, 9.246], [6.643, 5.344, 6.129], [5.637, 10.237, 9.052], [2.336, 6.854, 8.446], [2.965, 3.714, 7.673], [6.07, 1.26, 8.684], [6.924, 3.785, 11.938], [5.31, 8.023, 12.309], [10.417, 3.417, 6.74], [4.815, 8.59, 6.733], [8.783, 9.931, 12.33], [9.85, 0.458, 8.773], [9.726, 9.416, 11.024], [7.737, 0.086, 13.53], [1.772, 2.347, 12.608], [1.77, 7.156, 11.02], [3.967, 4.629, 5.466], [7.546, 1.38, 8.037], [0.984, 8.976, 9.338], [6.131, 0.254, 13.446], [3.644, 0.997, 6.948], [3.87, 9.921, 6.518], [9.304, 4.615, 6.509], [5.588, 0.831, 14.853], [1.226, 3.705, 5.758], [8.969, 5.966, 9.785], [8.469, 4.279, 12.227], [8.76, 9.914, 6.691], [3.258, 1.998, 5.702], [0.128, 10.148, 9.966], [5.264, 9.407, 13.127], [5.981, 2.336, 9.898], [6.51, 7.119, 12.916], [10.019, 0.532, 12.838], [2.073, 2.758, 8.625], [6.244, 4.837, 18.56], [3.215, 9.174, 21.712], [8.221, 3.731, 18.108], [8.449, 7.868, 19.904], [1.463, 8.06, 21.998], [9.961, 7.695, 17.755], [8.461, 0.05, 19.657], [3.176, 2.231, 17.752], [0.753, 5.106, 18.852], [1.835, 7.599, 16.503], [4.907, 2.555, 19.8], [8.302, 4.345, 16.218], [3.183, 1.003, 19.413], [3.174, 5.98, 16.594], [4.537, 7.407, 16.833], [10.213, 0.146, 23.1], [8.462, 4.244, 23.526], [4.961, 4.244, 23.534], [10.147, 10.233, 17.752], [8.465, 1.438, 23.475], [1.465, 9.498, 23.524], [4.659, 4.613, 16.066], [1.632, 4.554, 16.125], [1.287, 7.9, 19.717], [10.212, 9.174, 21.711], [8.462, 9.496, 23.526], [4.962, 6.687, 23.477], [3.214, 5.394, 23.102], [10.21, 1.397, 21.516], [3.215, 0.143, 23.103], [1.46, 6.688, 23.469], [8.396, 2.535, 19.847], [1.459, 1.44, 23.473], [10.196, 1.211, 19.366], [10.222, 6.568, 19.455], [6.728, 10.136, 17.814], [6.713, 0.144, 23.103], [3.215, 3.924, 21.712], [8.461, 2.808, 22.0], [5.191, 7.764, 19.761], [6.709, 3.925, 21.713], [3.215, 1.397, 21.52], [4.963, 9.495, 23.53], [1.498, 3.592, 17.953], [6.708, 6.648, 21.521], [1.411, 0.035, 19.494], [6.71, 9.176, 21.71], [1.486, 2.522, 19.809], [10.212, 6.646, 21.516], [8.462, 8.059, 22.0], [6.711, 5.393, 23.104], [1.28, 8.958, 18.035], [3.279, 4.898, 18.254], [8.458, 9.105, 18.242], [7.011, 7.639, 17.768], [5.113, 8.86, 18.108], [1.466, 4.246, 23.526], [3.214, 6.647, 21.519], [4.966, 1.438, 23.479], [4.945, 10.488, 19.575], [8.464, 6.685, 23.47], [4.828, 3.564, 17.961], [6.811, 6.515, 19.431], [10.214, 3.922, 21.711], [4.963, 8.057, 22.001], [1.464, 2.808, 21.999], [10.214, 5.394, 23.099], [3.21, 9.785, 17.822], [6.66, 1.105, 19.393], [8.568, 5.354, 19.262], [4.962, 2.807, 22.003], [6.711, 1.399, 21.519], [1.836, 8.863, 14.782], [5.141, 2.842, 15.083], [3.798, 0.044, 15.788], [4.313, 3.251, 11.813], [9.835, 5.99, 16.216], [0.347, 3.907, 14.486], [6.648, 2.402, 17.786], [9.967, 2.488, 10.49], [8.075, 2.455, 14.817], [6.686, 6.007, 15.948], [10.111, 2.665, 17.869], [2.055, 10.312, 13.312]]}, "structure_after_r2SCAN": {"cell_angstrom": [10.5, 10.5, 29.0], "elements": "O Si O Si O O O Si O O Si Si O O Si Si O Si O Si O O O O O O Si O O Si Si O Si O O O O O O O O O Si O Si Si Si Si O O O O O O O O Si Si O O O O Si Si O O Si O O O O Si O O Hf O Hf O O O O O O O Hf Hf O Hf O O O O O O O O O O O Hf O Hf O O O Hf Hf O Hf O Hf O O O O Hf O O O O O Hf Hf Hf O Hf O Hf O O O O O Hf Hf O Hf Hf Hf O Hf O Hf O Ag Ag Ag O Ag Ag O Ag Ag Ag O O", "tags": "100110101110011100010110001110011100100000011001011110001000101100111110121121111111111222122111222222212111222122212121222111112221211222211122111111111111", "positions_angstrom": [[5.916, 1.316, 12.213], [8.084, 5.656, 6.894], [2.458, 1.23, 8.09], [1.117, 0.762, 12.441], [4.014, 6.026, 10.203], [4.621, 7.228, 5.799], [2.291, 3.113, 10.151], [8.967, 0.831, 7.478], [3.931, 7.163, 12.528], [5.645, 8.202, 10.697], [2.681, 3.337, 11.706], [7.81, 8.662, 7.096], [7.625, 8.585, 8.729], [8.588, 5.606, 13.0], [3.05, 6.285, 11.492], [6.655, 9.227, 9.923], [8.011, 5.58, 8.522], [2.859, 3.557, 6.061], [8.404, 7.239, 6.567], [8.084, 7.05, 12.445], [5.014, 1.647, 7.537], [8.818, 8.342, 13.032], [9.236, 3.033, 12.707], [6.356, 9.006, 6.464], [0.539, 3.223, 8.259], [4.599, 8.04, 8.262], [5.77, 2.682, 11.432], [9.092, 4.588, 10.641], [8.249, 6.972, 10.818], [5.016, 5.669, 6.213], [3.93, 6.607, 8.689], [7.474, 9.967, 11.11], [1.233, 7.4, 9.504], [2.46, 4.902, 12.119], [9.648, 1.973, 6.53], [4.716, 5.544, 7.791], [1.084, 0.689, 10.763], [10.43, 6.488, 9.246], [6.643, 5.344, 6.129], [5.637, 10.237, 9.052], [2.336, 6.854, 8.446], [2.965, 3.714, 7.673], [6.07, 1.26, 8.684], [6.825, 3.846, 11.871], [5.324, 7.98, 12.277], [10.417, 3.417, 6.74], [4.815, 8.59, 6.733], [8.792, 9.891, 12.336], [9.85, 0.458, 8.773], [9.734, 9.398, 11.024], [7.737, 0.057, 13.516], [1.735, 2.339, 12.577], [1.771, 7.148, 11.014], [3.967, 4.629, 5.466], [7.546, 1.38, 8.037], [0.984, 8.976, 9.338], [6.117, 0.236, 13.404], [3.644, 0.997, 6.948], [3.87, 9.921, 6.518], [9.304, 4.615, 6.509], [5.504, 0.812, 14.754], [1.226, 3.705, 5.758], [8.969, 5.969, 9.77], [8.397, 4.234, 12.118], [8.76, 9.914, 6.691], [3.258, 1.998, 5.702], [0.123, 10.139, 9.963], [5.297, 9.37, 13.06], [5.958, 2.361, 9.859], [6.513, 7.048, 12.87], [10.067, 0.442, 12.876], [2.073, 2.758, 8.625], [5.938, 4.746, 18.058], [2.886, 9.073, 21.175], [7.895, 3.662, 17.635], [8.121, 7.796, 19.359], [1.134, 7.959, 21.46], [9.635, 7.619, 17.229], [8.142, -0.047, 19.113], [2.878, 2.106, 17.197], [0.386, 5.054, 18.183], [1.503, 7.428, 16.083], [4.574, 2.447, 19.277], [8.041, 4.207, 15.735], [2.868, 0.888, 18.894], [2.898, 5.879, 16.176], [4.207, 7.369, 16.278], [9.885, 0.046, 22.563], [8.133, 4.143, 22.989], [4.632, 4.143, 22.996], [9.838, 10.157, 17.216], [8.136, 1.337, 22.938], [1.136, 9.397, 22.987], [4.395, 4.576, 15.609], [1.461, 4.429, 15.633], [0.962, 7.802, 19.199], [9.884, 9.073, 21.174], [8.133, 9.395, 22.989], [4.634, 6.586, 22.939], [2.886, 5.293, 22.565], [9.881, 1.296, 20.978], [2.886, 0.042, 22.566], [1.131, 6.587, 22.932], [8.091, 2.434, 19.318], [1.13, 1.339, 22.936], [9.868, 1.108, 18.833], [9.888, 6.489, 18.92], [6.394, 10.049, 17.299], [6.384, 0.044, 22.565], [2.887, 3.823, 21.174], [8.132, 2.708, 21.463], [4.858, 7.673, 19.206], [6.38, 3.824, 21.176], [2.886, 1.296, 20.983], [4.635, 9.394, 22.992], [1.185, 3.478, 17.454], [6.379, 6.547, 20.983], [1.079, -0.054, 18.995], [6.382, 9.075, 21.173], [1.178, 2.442, 19.271], [9.884, 6.545, 20.979], [8.133, 7.958, 21.463], [6.383, 5.292, 22.567], [0.961, 8.881, 17.542], [2.983, 4.777, 17.822], [8.134, 9.025, 17.686], [6.7, 7.544, 17.219], [4.771, 8.792, 17.569], [1.137, 4.145, 22.989], [2.885, 6.546, 20.982], [4.638, 1.337, 22.941], [4.624, 10.392, 19.066], [8.136, 6.584, 22.933], [4.524, 3.467, 17.475], [6.489, 6.446, 18.898], [9.885, 3.821, 21.174], [4.634, 7.956, 21.464], [1.136, 2.707, 21.462], [9.885, 5.293, 22.562], [2.882, 9.714, 17.324], [6.339, 1.0, 18.868], [8.243, 5.28, 18.772], [4.633, 2.706, 21.466], [6.383, 1.298, 20.981], [1.79, 8.723, 14.466], [5.025, 2.836, 14.692], [3.218, 0.508, 15.268], [4.277, 3.174, 11.811], [9.565, 5.928, 15.672], [0.135, 3.708, 14.208], [6.344, 2.318, 17.292], [9.81, 2.389, 10.444], [8.108, 2.151, 14.758], [6.455, 5.97, 15.438], [9.807, 2.555, 17.336], [2.164, 10.338, 13.192]]}, "run_times": ["melt and quench of 2 cells with the learned potential PET-MAD, 64 runs (156 atoms): 2,082 to 5,046 s each on 4 vCPUs (AMD EPYC, Intel Xeon).", "r²SCAN relaxation, 124 runs (156 atoms): 103 to 966 s each on 16 vCPUs (AMD EPYC, Intel Xeon).", "HSE06 single point, 4 runs (156 atoms): 426 to 676 s each on 16 vCPUs (AMD EPYC, Intel Xeon)."]}